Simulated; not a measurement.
{"formula": "Ba3ScBi3", "space_group": "P2_1/c", "property": "electric field gradients and quadrupole couplings", "method": {"name": "r²SCAN+rVV10", "program": "dft", "known_error": "In our tests on 74 crystals, 83 quadrupole couplings of various elements lay typically 10% from the measured ones, and within 25% four times in five, though small ones can be far off."}, "notes": ["The gradients are for atoms at rest. Vzz is the tensor's principal value of largest size. A coupling is the size of eQVzz/h, for the isotope's tabulated quadrupole moment Q (Stone, IAEA, INDC(NDS)-0833, 2021, and for Bi arXiv:2503.19488). A site's number counts its element's sites in the structure's order. The gradients are calculated with harder PAW data than usual, which can change the gradients at elements other than Bi by about a tenth.", "Spin–orbit coupling is left out, which can move the gradients at and beside Bi. In our tests it moved some heavy elements' by next to nothing, and Bi's in Bi₂Se₃ by over half.", "The remaining notes are on the crystal's structure and ground state.", "Without spin–orbit coupling, the gap in r²SCAN+rVV10 of a compound of Pb, Bi or Po can be far wider than the real one, as it is in PbTe and Bi₂Te₃.", "With spin–orbit coupling a gap in r²SCAN+rVV10 is usually too narrow, so it needn't be nearer the real one than the gap without."], "caution": "The crystal's structure or ground state is in some doubt; see the notes after the results.", "structure": {"cell": {"a": 9.885, "b": 8.745, "c": 13.877, "beta": 99.38}, "sites": [["Ba", "4e", 0.0954, 0.2365, 0.0834], ["Ba", "4e", 0.2171, 0.7378, 0.2239], ["Ba", "4e", 0.4024, 0.1798, 0.8819], ["Sc", "4e", 0.3231, 0.5803, 0.9624], ["Bi", "4e", 0.1034, 0.0746, 0.3406], ["Bi", "4e", 0.2458, 0.6091, 0.4938], ["Bi", "4e", 0.4373, 0.0807, 0.6401]], "relaxed_in": "r²SCAN+rVV10", "starting_structure": "a guess, made by putting other elements into another crystal's structure, and relaxing or resizing it with learned potentials"}, "values": {"sites": {"Ba1": {"Vzz_1e21_V_per_m2": -2.86, "asymmetry": 0.46, "isotope": "137Ba", "quadrupole_coupling_size_MHz": 16.3, "highest_NQR_line_MHz": 8.44}, "Ba2": {"Vzz_1e21_V_per_m2": -4.89, "asymmetry": 0.43, "isotope": "137Ba", "quadrupole_coupling_size_MHz": 27.9, "highest_NQR_line_MHz": 14.4}, "Ba3": {"Vzz_1e21_V_per_m2": 4.21, "asymmetry": 0.24, "isotope": "137Ba", "quadrupole_coupling_size_MHz": 24.0, "highest_NQR_line_MHz": 12.1}, "Sc": {"Vzz_1e21_V_per_m2": 2.31, "asymmetry": 0.2, "isotope": "45Sc", "quadrupole_coupling_size_MHz": 12.3, "highest_NQR_line_MHz": 2.62}, "Bi1": {"Vzz_1e21_V_per_m2": -23.4, "asymmetry": 0.09, "Vzz_axis": "towards a neighbouring Sc", "isotope": "209Bi", "quadrupole_coupling_size_MHz": 239, "highest_NQR_line_MHz": 39.8}, "Bi2": {"Vzz_1e21_V_per_m2": -14.6, "asymmetry": 0.72, "Vzz_axis": "along b", "isotope": "209Bi", "quadrupole_coupling_size_MHz": 149, "highest_NQR_line_MHz": 23.7}, "Bi3": {"Vzz_1e21_V_per_m2": 23.4, "asymmetry": 0.6, "Vzz_axis": "at 88° to its shortest bond (to Sc)", "isotope": "209Bi", "quadrupole_coupling_size_MHz": 239, "highest_NQR_line_MHz": 38.6}}}, "ground_state": {"method": "r²SCAN+rVV10", "program": "dft", "energy_above_hull_meV_per_atom": 0, "magnetic_order": "none"}, "notes_on_the_results": {"notes": ["By Löwdin's projections, Bi1's p orbital along the axis of Vzz holds 1.35 electrons, and the two across it 1.34 each on average; Bi2's p orbital along the axis of Vzz holds 1.35 electrons, and the two across it 1.34 each on average; Bi3's p orbital along the axis of Vzz holds 1.32 electrons, and the two across it 1.36 each on average. These counts move charge from anions to cations, so they compare only between sites with like neighbours, and to about 0.03 electron. In our tests an imbalance of under 0.2 electron followed the gradient poorly.", "The remaining notes are on the crystal's structure and ground state.", "The ground state's band edges weren't searched for again with spin–orbit coupling, so its gap with that may be too wide."]}, "run_times": {"this_property": ["r²SCAN+rVV10 single point with electric field gradients (28 atoms, 36 k-points, 800 eV cutoff): 1.7 min on 16 vCPUs (AMD EPYC).", "r²SCAN+rVV10 single point (28 atoms, 36 k-points): 46 s on 16 vCPUs (AMD EPYC).", "Together these used 40 vCPU-minutes."]}}